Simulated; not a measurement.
{"formula": "AmIF", "space_group": "P4/nmm", "property": "magnetic ordering temperature, exchange couplings and magnons", "method": {"name": "r²SCAN+rVV10 fit to collinear orders' energies, with a classical Monte Carlo", "program": "The DFT code and UppASD 6.0.2", "known_error": "Our tests had too few crystals with such spins to give its error."}, "notes": ["The couplings are from the energies of collinear orders, with the relaxed crystal held. 14 runs were made, in cells of up to 24 atoms. The k-meshes have 16 to 64 points.", "The Curie–Weiss temperature is much rougher than an ordering temperature, and can have the wrong sign where couplings compete.", "With the same couplings, quantum spins S would have mean-field and Curie–Weiss temperatures (S + 1)/S times as large as these classical ones.", "The remaining notes are on the crystal's structure and ground state.", "Nearly all the compounds of Am from which the hull is built are copies of like elements' compounds, so a missing competing phase is likelier than usual.", "In our tests against measurement, r²SCAN bound trivalent americium too weakly, by about 0.8 eV for each Am atom, and tetravalent by 0.4. So it can make americium divalent where it really isn't.", "r²SCAN puts the filled 5f levels of americium too high and the empty ones too low, so the real gap may be much wider than r²SCAN's, as it was by 1.5 to 2 eV in our tests of three dioxides.", "With spin–orbit coupling a gap in r²SCAN+rVV10 is usually too narrow, so it needn't be nearer the real one than the gap without.", "r²SCAN+rVV10 can choose the wrong magnetic order, or give one to a crystal that really has none."], "caution": "Some of these results are doubtful; see the notes after them.", "values": {"neel_temperature_K": null}, "structure": {"origin_choice": 2, "cell": {"a": 4.211, "c": 8.593}, "sites": [["Am", "2c", 0.25, 0.25, 0.1639], ["I", "2c", 0.25, 0.25, 0.663], ["F", "2a", 0.75, 0.25, 0]], "relaxed_in": "r²SCAN+rVV10", "starting_structure": "a calculated one, made by putting other elements into a structure from the Materials Project or the Crystallography Open Database, with its cell estimated from like compounds, by learned potentials and a fit to DFT's volumes"}, "ground_state": {"method": "r²SCAN+rVV10", "program": "dft", "energy_above_hull_meV_per_atom": 0, "magnetic_order": "antiferromagnetic"}, "notes_on_the_results": {"notes": ["Because of the f moments of Am, none of the figures below is given as a value.", "They are fitted to E = −Σ J e·e over pairs of unit vectors, so a positive J favours parallel spins. There are 5 couplings, out to 7.2 Å, which take in those of longer bonds. Of the couplings, 1 is too small to tell from none, and taken as none. The fit misses the energies by 0.21 meV per spin, where those energies span 9.1 meV per spin. So large a misfit could hide weak couplings that matter, so the results are rough. The spins are Am 7.0 μB, by the orders' net moments. Spin–orbit coupling is left out, and the functional describes the f moments of Am badly, so what follows may be far from the truth.", "The chief couplings in meV, each with the first atom's number of such neighbours and how their spins lie: Am–Am −1.06 (4 at 4.10 Å, half opposed), −1.55 (4 at 4.21 Å, opposed), +0.62 (4 at 5.96 Å, parallel), +0.35 (4 at 6.50 Å, half opposed).", "All of one atom's couplings add up to: Am +8.67 meV. In such a sum each counts as positive where it favours this order. In the model, parallel spins lie 7.6 meV per spin above this order, with the structure held.", "In the model this order is stable against every small turn, so no spiral, canting or other order lies lower.", "In a classical Monte Carlo (UppASD) it orders at 16 K, against 34 K in mean field. In one direction its order has next to no stiffness, since its layers or chains are hardly coupled or since couplings cancel, and a lone layer or chain of such spins never quite orders. So the Monte Carlo's figure is only an estimate: the temperature at which the order spreads across the finite sample that was simulated, or across one of its layers. Whether and where the real crystal orders would depend on its anisotropy and on quantum fluctuations, which are left out. The Curie–Weiss temperature is −25 K for these classical spins.", "Magnons, by UppASD's linear spin-wave theory without anisotropy: their band is 3.4 meV wide, and the lowest branch's long waves travel at up to 1.0 km/s. Another branch, with little or no gap, reaches 1.3 km/s, by the same theory in our own scripts. The second is taken as the magnons' speed."]}, "run_times": {"this_property": ["r²SCAN+rVV10 single point, 14 runs (spin-polarised): from 31 s (6 atoms, 64 k-points) to 3.6 min (24 atoms, 16 k-points) on 4 vCPUs (Intel Xeon), summing to 23 min.", "UppASD, classical Heisenberg Monte Carlo temperature scan with the model's ground state and spin waves (4 spins and 32 couplings per cell, supercells of some thousands of spins): 64 s on 16 vCPUs (AMD EPYC).", "Together these used 1.8 vCPU-hours."]}}